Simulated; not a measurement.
{"formula": "VTe2", "space_group": "C2/m", "property": "magnetic ground state among collinear orders", "method": {"name": "r²SCAN+rVV10", "program": "dft", "known_error": "On metals of V to Ni other than oxides and halides in our tests, it told rightly whether a magnet has a net moment or is an antiferromagnet in 82 of 96, made strong magnets' net moments 14% too large on average, and gave moments to 13 of 22 that have no magnetic order. Its competing phases and elements may have used one too. Put on one zero, their energies agreed within 0.13 meV per atom in nine of ten, but about one magnetic run in fifty ended in another state."}, "notes": ["The moments are spins alone, and a site's is that within a sphere whose radius is about 0.4 of its atom's shortest bond.", "A label such as Te1 counts that element's sites, in the structure's order.", "The values with spin–orbit coupling rest on a further run, with no atom moved and the spins started along c. All the others leave it out.", "The polarisation is averaged over about 0.1 eV.", "Moments that are too large can reverse the polarisation's sign, as they do in iron.", "A crystal with this formula and space group has been made, but this one began from another, predicted structure, and needn't have the same arrangement of atoms.", "In our tests, without rVV10, r²SCAN made most magnetic metals' net moments too large, a few by over half. A weak moment can be several times too large, and even a large one may not be real.", "r²SCAN's large moments on V made several metals' volumes over 5% too large in our tests."], "caution": "Some of these results are doubtful; see the notes after them.", "values": {"magnetic_order": "ferromagnetic", "kind_of_order_is_decided_in_this_method": false, "net_moment_μB_per_formula_unit": 1.42, "magnetisation_T": 0.21, "site_moments_μB": {"V": 1.62, "Te1": -0.13, "Te2": -0.14}, "spin_polarisation_at_fermi_level_percent": 45, "with_spin_orbit": {"sizes_of_spin_moments_μB": {"V": 1.63}, "net_spin_moment_μB_per_formula_unit": 1.43}, "without_it_on_the_same_k_points": {"sizes_of_spin_moments_μB": {"V": 1.62}, "net_spin_moment_μB_per_formula_unit": 1.42}, "list_of_orders": [{"order": "spins opposed in none of the V–V pairs at 3.38 Å, none at 4.22 Å and all at 6.34 Å", "energy_meV_per_magnetic_atom": -0.2}, {"order": "parallel spins", "energy_meV_per_magnetic_atom": 0}, {"order": "spins opposed in none of the V–V pairs at 3.38 Å, all at 4.22 Å and all at 6.34 Å", "energy_meV_per_magnetic_atom": 48}, {"order": "spins opposed in none of the V–V pairs at 3.38 Å, all at 4.22 Å and none at 6.34 Å", "energy_meV_per_magnetic_atom": 59}, {"order": "spins opposed in all of the V–V pairs at 3.38 Å, none at 4.22 Å and all at 6.34 Å", "energy_meV_per_magnetic_atom": 113}]}, "structure": {"cell": {"a": 14.318, "b": 3.63, "c": 6.629, "beta": 115.93}, "sites": [["V", "4i", 0.2459, 0, 0.2815], ["Te", "4i", 0.1384, 0, 0.8185], ["Te", "4i", 0.3906, 0, 0.707]], "relaxed_in": "r²SCAN+rVV10", "starting_structure": "a calculated one from the Alexandria database"}, "ground_state": {"method": "r²SCAN+rVV10", "program": "dft", "energy_above_hull_meV_per_atom": 85}, "notes_on_the_results": {"notes": ["By their coarse meshes of k-points, the list's energies can be several meV off.", "The crystal lies 85 meV per atom above another structure of this formula, one built by analogy with a form of MnTe₂, in space group Pa-3.", "The magnetic order is undecided, since the lowest states are too close to rank with confidence. One of them has opposed spins and no net moment, and the values are for another.", "This is the lowest state found from 13 collinear starts. The list's distances and energies, per V, are from rougher runs with fewer k-points, on the structure relaxed from parallel spins. With the two compared states relaxed and with the full k-points, the best other state lies 0.9 meV per V higher. The list leaves out further states, from +93 up."]}}